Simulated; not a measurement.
{"formula": "CuPtO2", "space_group": "Pmna", "property": "orbital make-up of the electronic states", "method": {"name": "r²SCAN+U (U = 3 eV on Cu), with Löwdin's projections of the states", "program": "our DFT code", "known_error": "In our tests on eleven compounds of Cr to Ni, VASP's U, which acts on other orbitals than our DFT code's, gave the d states 1 to 9 points more of the valence edge, in one made the lowest empty state another band's, and moved the d states' centre up by up to 0.4 eV and the anion's p down by up to 0.6 in the five where those were compared, while another choice of orbitals often changes a share by 10 to 60% of itself."}, "notes": ["Our DFT code projects the states on free atoms' orbitals, made orthogonal by Löwdin's method, and our own script averages over energy, so counts and shares are approximate.", "A shell's centre is the mean energy of the middle 80% of its filled states, over all its element's atoms, and its marks are the means around their 10% and 90% points. Its count includes its share of the bonds, so a formally empty shell has one too.", "What a shell has below the lowest energy that is counted, as in the 2s bands of N, O and F, is left out, so its count can be short.", "Energies are from the valence-band top, and states are counted down to −12 eV. A shell may have gaps between its marks, so its centre is a mean and needn't be a level. Weight in a distant band can pull a mark far out, and the centre too.", "The U lowers the filled states of the shell that it acts on and raises the empty ones, so these figures depend on its size.", "The shares of the highest filled and the lowest empty state are means over any states that are degenerate with them. Those within 0.3 eV can differ, since a flatter band nearby can outweigh that state.", "The rest of the states lies in shells that aren't named, such as most elements' outer s, or in no orbital, as between the atoms. Most metals' empty p shells aren't projected on, so their neighbours' counts and shares take in part of that weight.", "These states are calculated without spin–orbit coupling, which would split Pt 5d.", "The remaining notes are on the crystal's structure and ground state.", "In our tests on ten oxides and oxychlorides of divalent Cu, the gap in r²SCAN with a U missed measured ones by 0.4 eV on average, and was from 1.0 too narrow to 0.4 too wide.", "With spin–orbit coupling a gap in r²SCAN+U is usually too narrow, so it needn't be nearer the real one than the gap without.", "r²SCAN+U can choose the wrong magnetic order, or give one to a crystal that really has none.", "Where Cu is beyond divalent, the gap and the moments can be false: r²SCAN with a U gave both to LaCuO₃, whose films are paramagnetic metals (Wang et al., arXiv:2504.07369, 2025)."], "caution": "The crystal's structure or ground state is in some doubt; see the notes after the results.", "values": {"filled_shells": {"Cu 3d": {"electrons_per_atom": 9.3, "centre_eV": -4.32, "lower_mark_eV": -6.7, "upper_mark_eV": -2.7}, "Pt 5d": {"electrons_per_atom": 8.3, "centre_eV": -2.29, "lower_mark_eV": -6.7, "upper_mark_eV": -0.6}, "O 2p": {"electrons_per_atom": 5.0, "centre_eV": -5.08, "lower_mark_eV": -7.5, "upper_mark_eV": -1.3}}, "shares_within_0.3_eV_of_the_valence_band_top_percent": {"Pt 5d": 59, "O 2p": 33, "Cu 3d": 3, "the rest": 5}, "shares_within_0.3_eV_of_the_conduction_band_bottom_percent": {"Cu 3d": 58, "O 2p": 25, "Pt 5d": 8, "the rest": 8}, "shares_of_the_highest_filled_state_percent": {"Pt 5d": 64, "O 2p": 32, "the rest": 4}, "shares_of_the_lowest_empty_state_percent": {"Cu 3d": 58, "O 2p": 19, "Pt 5d": 9, "the rest": 14}}, "structure": {"cell": {"a": 5.246, "b": 4.231, "c": 4.26}, "sites": [["Cu", "2a", 0, 0, 0], ["Pt", "2c", 0.5, 0.5, 0], ["O", "4g", 0.25, 0.238, 0.25]], "relaxed_in": "r²SCAN+U (U = 3 eV on Cu)", "starting_structure": "a calculated one from the Materials Project"}, "ground_state": {"method": "r²SCAN+U", "program": "our DFT code", "energy_above_hull_meV_per_atom": 0, "magnetic_order": "antiferromagnetic"}, "notes_on_the_results": {"notes": ["The remaining notes are on the crystal's structure and ground state.", "The electrons with a U may settle in several states, and this is the lowest that a search found in this cell."]}, "run_times": {"this_property": ["Our DFT code, r²SCAN+U single point with density of states (16 atoms, 168 k-points, 1,001-point k-mesh for the density of states, spin-polarised): 28 s on 16 vCPUs (AMD EPYC)."]}}